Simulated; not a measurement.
{"formula": "Mg2HfPt9", "space_group": "P4/mmm", "property": "Bader charges", "method": {"name": "r²SCAN, with Bader's analysis of the density", "program": "our DFT code", "known_error": "In our tests on over 100 crystals, our DFT code's and VASP's mean charges of an element differed by 0.01 e in the median, and by about 0.3 e at most, in perchlorates, where our DFT code's match a calculation with all the electrons."}, "notes": ["Sites are numbered by element in the order of the structure's list, and are given only where an element's atoms differ by 0.05 e or more.", "A Bader charge is not an oxidation state: in a salt it's usually smaller, and in an alloy it also counts how the atoms share the space.", "Our own script averages the atoms' charges, and gives any maximum of the density on a bond between two like atoms of a non-metal or metalloid to those atoms.", "Electrons between the atoms, as in an electride, count as an atom's unless the density has a maximum there.", "The values leave out spin–orbit coupling."], "structure": {"cell": {"a": 3.96, "c": 11.824}, "sites": [["Mg", "2g", 0, 0, 0.3376], ["Hf", "1a", 0, 0, 0], ["Pt", "1c", 0.5, 0.5, 0], ["Pt", "2e", 0, 0.5, 0.5], ["Pt", "2h", 0.5, 0.5, 0.3345], ["Pt", "4i", 0, 0.5, 0.1688]], "relaxed_in": "r²SCAN", "starting_structure": "a calculated one from the Alexandria database"}, "values": {"mean_charges_e": {"Mg": 1.66, "Hf": 2.0, "Pt": -0.59}, "charges_of_unlike_sites_e": {"Pt1": -0.64, "Pt2": -0.57, "Pt3": -0.56, "Pt4": -0.6}, "mean_basin_volumes_Å3": {"Mg": 5.0, "Hf": 11.1, "Pt": 18.3}}, "ground_state": {"method": "r²SCAN", "program": "our DFT code", "energy_above_hull_meV_per_atom": 6, "magnetic_order": "none"}, "run_times": {"this_property": ["Our DFT code, r²SCAN single point with Bader charges (12 atoms, 486 k-points): 67 s on 4 vCPUs (Intel Xeon)."]}}